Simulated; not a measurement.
{"molecule": "SeMe(SMe)", "what": "The cross section and rate for the ionisation of (methanethiolato)(methyl)selenium by electrons, with its polarisability, in the gas", "formula": "C2H6SSe", "ligands": {"Me": "methyl", "SMe": "methanethiolato"}, "about": "Each species is calculated as one molecule in vacuum, in its lowest form found. Molecules are chosen to fill series, and some have never been made.", "series": ["The ions of MMe(SMe), in the gas", "The ions of Se(SMe)X, in the gas", "The ions of SeMeX, in the gas", "The ions of SeMe₂₋ₙ(SMe)ₙ, in the gas"], "method": {"structure": "The lowest form found of the neutral, a singlet, from starts that the learned potential OrbMol-v2 proposed. It was relaxed in ωB97X-D3(BJ), in PySCF.", "cross_section": "The binary-encounter-Bethe (BEB) model of Kim and Rudd (Phys. Rev. A 50, 3954), a formula with no fitted constant, on the binding and kinetic energies of Hartree–Fock orbitals from PySCF 2.15.1. Those are in def2-TZVP. The level with the largest share (95%) of the orbital that ωB97X-D3(BJ)'s ion lacks is moved to ωB97M-V's vertical ionisation energy, as is any that lies above that, and the others keep Hartree–Fock's energies, which are often too deep. The rates depend strongly on those levels, so they're rougher than the peak. It's the total over all the ions that a collision gives, but leaves out excitation followed by autoionisation. Orbitals of like energies are listed together. Atoms beyond Ne have that basis uncontracted, and SBKJC core potentials, after Huo and Kim (Chem. Phys. Lett. 319, 576). Ionisation from those cores is left out.", "on_G₀W₀'s_levels": "The same sum, on ωB97X-D3(BJ)'s orbitals in that basis, with their binding energies from PySCF's G₀W₀ (density-fitted, by analytic continuation), and with no level moved. Each estimates a band of the photoelectron spectrum, without spin–orbit coupling, though beyond about 20 eV a real band often breaks up into satellites. Levels that DFT puts deeper than 40 eV only keep DFT's energies, and are marked so. A level's make-up is Löwdin's, in the free atoms' orbitals.", "dipole_and_polarisability": "ωB97M-V without its VV10 term, in PySCF, with all electrons in x2c-TZVPPall and diffuse functions. The polarisability is the electronic part alone, from the dipole in small static fields."}, "checks_against_measurements": ["On 13 measured peak cross sections of main-group molecules (etchants, CO2 and halides of Si, Ga, Ge and Sn), BEB on Hartree–Fock's levels is off by a mean of 1.54 Å² (20.6%), and it misses the limits that were set beforehand (20% in values, 50% in their differences, and 85% of those with the right sign). Its mean signed error is -9.8%, and its largest is 3.71 Å². Its differences between related molecules are 38% off, and 10 of the 11 that are clearly not zero have the right sign. On those 13, BEB on G₀W₀'s levels is off by 22.7%, and misses the limits too. On 7 more (alcohols, oxides of nitrogen and C2H2), which are too few to judge, the two are off by 12.5% and 20.6%, or 16.1% and 19.5% with a rough value for SiMe4.", "The rates, and the cross sections away from the peak, aren't checked.", "On 240 measured photoelectron bands up to 20 eV, of 50 small closed-shell molecules with no metal (matched in order), G₀W₀ is off by a mean of 0.24 eV (1.6%) and at most 1.0 eV, which passes the limit of 3% that was set beforehand. On 58 measured first bands of closed shells, many with heavy atoms, G₀W₀ is off by a mean of 0.15 eV (1.3%) and at most 0.5 eV, which passes the limit of 3% that was set beforehand. Radicals' aren't checked.", "On 16 measured polarisabilities (of hydrides, halides, three metallocenes and OsO4), ωB97M-V is off by a mean of 0.31 Å³ (3.6%), which passes the limit of 6% that was set beforehand, as do its trends. It had no case like this one, so this counts as unchecked."], "vertical_ionisation_energy_eV": {"ωB97M-V": 8.6, "PBE0-D3(BJ)": 8.51, "r²SCAN-D4": 8.45, "B2GP-PLYP-D3(BJ)": 8.59, "CCSD(T)": 8.67}, "Hartree–Fock_orbitals_[binding_eV,kinetic_eV,electrons]": [[9.0, 18.6, 2, "moved to the ionisation energy"], [9.5, 21.8, 2], [11.5, 20.0, 2], [12.8, 22.3, 2], [14.0, 24.5, 2], [15.7, 26.8, 2], [16.1, 25.0, 4], [16.4, 23.6, 2], [21.3, 20.0, 2], [24.3, 26.4, 2], [27.1, 28.5, 2], [28.9, 18.2, 2], [306.3, 436.0, 4]], "BEB_cross_section_Å²": {"10 eV": 0.455, "12 eV": 1.4, "15 eV": 3.12, "20 eV": 6.25, "30 eV": 10.4, "50 eV": 13.5, "70 eV": 13.8, "100 eV": 13.0, "200 eV": 9.87, "500 eV": 5.58, "1000 eV": 3.33}, "its_peak": {"eV": 64, "Å²": 13.8}, "BEB_rate_coefficient_for_Maxwellian_electrons_m³_per_s": {"kT = 2 eV": {"value": 6.8e-16, "with_the_methods'_highest_and_lowest_ionisation_energies": [6.6e-16, 7.3e-16]}, "kT = 3 eV": {"value": 4.5e-15, "with_the_methods'_highest_and_lowest_ionisation_energies": [4.4e-15, 4.6e-15]}, "kT = 5 eV": {"value": 2.4e-14, "with_the_methods'_highest_and_lowest_ionisation_energies": [2.4e-14, 2.5e-14]}, "kT = 10 eV": {"value": 1.1e-13, "with_the_methods'_highest_and_lowest_ionisation_energies": [1.1e-13, 1.1e-13]}}, "on_G₀W₀'s_levels": {"G₀W₀_levels_[binding_eV,kinetic_eV,electrons,make-up]": [[8.7, 19.2, 2, "80% Se 4p"], [9.1, 22.3, 2, "75% S 3p"], [11.1, 20.7, 2, "42% S 3p, 35% Se 4p"], [12.2, 23.1, 2, "32% Se 4p, 30% C 2p"], [13.2, 25.1, 2, "37% C 2p, 32% S 3p"], [14.8, 26.2, 4, "58% C 2p, 34% H 1s"], [15.2, 24.1, 4, "55% C 2p, 30% H 1s"], [19.0, 21.5, 2, "26% S 3s, 25% Se 4s"], [21.6, 28.6, 2, "32% C 2s, 27% H 1s"], [23.7, 28.2, 2, "43% C 2s, 26% H 1s"], [24.8, 16.8, 2, "31% S 3s, 24% Se 4s"], [280.2, 435.5, 4, "99% C 1s", "DFT's"]], "BEB_cross_section_Å²": {"10 eV": 0.515, "12 eV": 1.54, "15 eV": 3.46, "20 eV": 7.03, "30 eV": 11.7, "50 eV": 14.9, "70 eV": 15.1, "100 eV": 14.2, "200 eV": 10.7, "500 eV": 6.0, "1000 eV": 3.57}, "its_peak": {"eV": 62, "Å²": 15.1}, "BEB_rate_coefficient_for_Maxwellian_electrons_m³_per_s": {"kT = 2 eV": 7.6e-16, "kT = 3 eV": 5e-15, "kT = 5 eV": 2.7e-14, "kT = 10 eV": 1.2e-13}, "agreement": "Its first level, at 8.69 eV, is 1% above ωB97M-V's vertical ionisation energy without its spin–orbit shift. Its peak is 10% above that on Hartree–Fock's levels, and its rate at kT = 3 eV is 12% above theirs."}, "in_ωB97M-V": {"dipole_moment_D": 1.87, "mean_polarisability_Å³": 11.6}, "atoms_in_ωB97X-D3(BJ)_Å": "Se 0.000 0.000 0.000; C 1.819 -0.682 0.075; H 2.529 0.141 0.120; H 1.929 -1.331 0.941; H 1.979 -1.253 -0.841; C 0.605 2.616 1.546; S -0.095 0.994 1.922; H 1.643 2.528 1.223; H 0.016 3.120 0.780; H 0.568 3.195 2.471", "run_times": ["ωB97X-D3(BJ) relaxations of a neutral species, with its vibrations, and its single points in four functionals and with spin–orbit coupling, and its ions at that structure, its Hartree–Fock orbitals and its dipole in small fields, in PySCF (10 atoms): 548 s on 4 vCPUs (Intel Xeon).", "ωB97X-D3(BJ) single points of a neutral and its cation, with the neutral's Hartree–Fock orbitals and G0W0 levels, in PySCF (10 atoms): 58 s on 4 vCPUs (AMD EPYC)."]}